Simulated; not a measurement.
{"series": "Loss of F from HfFₙ as a radical, in the gas", "what_changes": "the number of ligands, n", "about": "These values are gathered from the members' own records, and the series may have further members that aren't given here. A pair of members is compared in the methods that have both. The methods disagree on it if two put it in opposite orders, each by more than any stated margin, and it's otherwise too close to tell if one is within that margin. Signs are counted likewise. A percentage is null where the mean size is within the margin. Agreement between methods doesn't show that they're right.", "quantities": [{"quantity": "the reaction's enthalpy at 298 K, in kJ/mol", "methods_and_checks": ["Single points, in Gaussian bases, on PBE0-D3(BJ) structures, with shared vibrational and spin–orbit terms. CCSD(T) is in a triple-zeta basis, with MP2's correction to quadruple zeta. A member may never have been made. The check that follows covers only the members that are marked as within it. On 30 measured transition metals' bond enthalpies (nearly all to F, Cl or methyl, and none of them to Zr or Hf), ωB97M-V is off by a mean of 18 kJ/mol (4.8%), and passes the marks that were set beforehand."], "members": [{"member": "HfF4", "ωB97M-V": 665.3, "PBE0-D3(BJ)": 648.9, "r²SCAN-D4": 662.4, "ωB97M(2)": 660.6, "CCSD(T)": 674.3}, {"member": "HfF3", "ωB97M-V": 638.0, "PBE0-D3(BJ)": 649.1, "r²SCAN-D4": 673.1, "ωB97M(2)": 643.0, "CCSD(T)": 641.5}, {"member": "HfF2", "note": "HfF has a degenerate ground state, whose spin–orbit lowering (about 17 kJ/mol to first order) is treated only roughly, and may be missed in part or wholly. Every method shares that error. Its own record has more doubts.", "ωB97M-V": 650.7, "PBE0-D3(BJ)": 644.5, "r²SCAN-D4": 665.7, "ωB97M(2)": 656.1, "CCSD(T)": 665.7}, {"member": "HfF", "note": "HfF has a degenerate ground state, whose spin–orbit lowering (about 17 kJ/mol to first order) is treated only roughly, and may be missed in part or wholly. Every method shares that error. Hf has a degenerate ground state, whose spin–orbit lowering (about 37 kJ/mol to first order) is treated only roughly, and may be missed in part or wholly. Every method shares that error. Its own record has more doubts.", "ωB97M-V": 646.2, "PBE0-D3(BJ)": 636.1, "r²SCAN-D4": 650.3, "ωB97M(2)": 650.8, "CCSD(T)": 658.3}], "agreement": {"margin": 4.0, "all methods": {"on_each_member's_sign": {"agree": 4, "disagree": 0}, "on_each_pair's_order": {"agree": 2, "disagree": 3, "too_close_to_tell": 1}}, "PBE0-D3(BJ) against ωB97M-V": {"on_each_member's_sign": {"agree": 4, "disagree": 0}, "on_each_pair's_order": {"agree": 3, "disagree": 2, "too_close_to_tell": 1}, "mean_difference": -5.4, "mean_absolute_difference_as_percent_of_the_mean_size": 1.7, "mean_absolute_difference_in_changes_between_members_as_percent_of_their_mean_size": 100.0}, "r²SCAN-D4 against ωB97M-V": {"on_each_member's_sign": {"agree": 4, "disagree": 0}, "on_each_pair's_order": {"agree": 2, "disagree": 3, "too_close_to_tell": 1}, "mean_difference": 12.8, "mean_absolute_difference_as_percent_of_the_mean_size": 2.2, "mean_absolute_difference_in_changes_between_members_as_percent_of_their_mean_size": 144.6}, "ωB97M(2) against ωB97M-V": {"on_each_member's_sign": {"agree": 4, "disagree": 0}, "on_each_pair's_order": {"agree": 6, "disagree": 0}, "mean_difference": 2.57, "mean_absolute_difference_as_percent_of_the_mean_size": 0.8, "mean_absolute_difference_in_changes_between_members_as_percent_of_their_mean_size": 35.5}, "CCSD(T) against ωB97M-V": {"on_each_member's_sign": {"agree": 4, "disagree": 0}, "on_each_pair's_order": {"agree": 6, "disagree": 0}, "mean_difference": 9.9, "mean_absolute_difference_as_percent_of_the_mean_size": 1.5, "mean_absolute_difference_in_changes_between_members_as_percent_of_their_mean_size": 43.5}}}, {"quantity": "the length of the bond that breaks, in Å", "methods_and_checks": ["Relaxed in PBE0-D3(BJ), in the DFT code. On 33 measured gas-phase bond lengths, PBE0-D3(BJ) is off by a mean of 0.009 Å (0.5%), and passes the marks that were set beforehand."], "members": [{"member": "HfF4", "PBE0-D3(BJ)": 1.887}, {"member": "HfF3", "PBE0-D3(BJ)": 1.89}, {"member": "HfF2", "PBE0-D3(BJ)": 1.872}, {"member": "HfF", "PBE0-D3(BJ)": 1.85}]}]}